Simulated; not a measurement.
{"formula": "Cs3Ce3PaSe8", "space_group": "R-3m", "property": "relaxed structure and formation energy", "method": {"name": "r²SCAN+rVV10", "program": "dft", "known_error": "On compounds of Pa to Cm in our tests, with or without rVV10, it missed over 50 measured formation enthalpies by 0.07 to 0.08 eV per atom and 147 volumes by 2.2% on average. Its competing phases and elements may have used any of our builds. Put on one zero, their energies agreed within 0.13 meV per atom in nine of ten, but about one magnetic run in fifty ended in another state."}, "notes": ["A learned potential took the relaxation's first steps, and DFT finished it. No distortion of lower symmetry was looked for, except any that an order of spins or orbitals brings, so the crystal may be unstable against one.", "The hull is built from a list of measured and predicted phases of these elements, in the same method. Most of those were relaxed by a learned potential and then loosely by DFT, which in a few left the potential's cell as it was.", "In our tests the cohesive energies of Th to Cm missed by up to 1 eV per atom.", "A label such as Se1 counts that element's sites, in the structure's order.", "The formation energy is relative to bcc Cs, fcc Ce, tetragonal Pa and trigonal Se.", "Our list of phases has no other structure of this formula, so none was compared.", "Few compounds of Pa have been made, so a missing competing phase is likelier than usual.", "r²SCAN leaves the 4f electron of trivalent Ce at the Fermi level, which can make an insulator a metal. A partly filled 4f shell has several states in r²SCAN, and a calculation can end in one that is up to 0.1 eV per atom above the lowest.", "A partly filled 5f shell has several states in r²SCAN, and a calculation can end in one that is up to 0.1 eV per atom above the lowest, with another gap and another ranking of the magnetic orders.", "The moments on protactinium are the spins alone, without the orbital moment, which opposes the spin and is usually as large or larger. The real moments on protactinium, and their order, may be quite different, or they may vanish.", "Protactinium has no stable isotope, so this crystal is radioactive.", "r²SCAN+rVV10 can choose the wrong magnetic order, or give one to a crystal that really has none.", "The moment on Ce is the spin alone, without the orbital moment, which opposes the spin and is usually larger."], "caution": "Some of these results are doubtful; see the notes after them.", "values": {"formation_energy_eV_per_atom": -1.944, "energy_above_hull_meV_per_atom": 11, "cohesive_energy_eV_per_atom": 4.87, "band_gap_eV": 0.72, "gap_is_direct": false, "least_direct_gap_eV": 0.75, "density_g_per_cm3": 5.06, "volume_Å3_per_atom": 36.76, "magnetic_order": "ferrimagnetic", "kind_of_order_is_decided_in_this_method": false, "net_moment_μB_per_formula_unit": 2.0, "dimensions_of_bonding": 3, "is_polar": false, "nearest_neighbours_Å": {"Pa–Se": 2.88, "Ce–Se": 2.98, "Cs–Se": 3.62}, "neighbours": {"Cs": "6 Se at 3.62 Å", "Ce": "6 Se (2 at 2.98 and 4 at 3.00 Å) [CeSe₆ octahedron, angles 83 to 97°]", "Pa": "6 Se at 2.88 Å [PaSe₆ octahedron, angles 87 to 93°]", "Se1": "3 Ce at 2.98 Å and 3 Cs at 3.62 Å", "Se2": "1 Pa at 2.88 Å, 2 Ce at 3.00 Å and 2 Cs at 3.62 Å"}, "lowest_mixture_of_other_formulas": [{"formula": "CsCeSe2", "space_group": "R-3m", "share_of_atoms": 0.622, "formation_energy_eV_per_atom": -2.023, "structure_is_by_analogy": true}, {"formula": "Cs2Pa2Se5", "space_group": "Cmce", "share_of_atoms": 0.2, "formation_energy_eV_per_atom": -1.666, "structure_is_from": "Alexandria"}, {"formula": "Ce2PaSe5", "space_group": "Pnma", "share_of_atoms": 0.178, "formation_energy_eV_per_atom": -2.037, "structure_is_by_analogy": true}], "energy_above_that_mixture_meV_per_atom": 11}, "structure": {"cell": {"a": 8.696, "c": 25.26}, "sites": [["Cs", "9d", 0.5, 0, 0.5], ["Ce", "9e", 0.5, 0, 0], ["Pa", "3a", 0, 0, 0], ["Se", "6c", 0, 0, 0.27], ["Se", "18h", 0.1608, 0.8392, 0.0619]], "relaxed_in": "r²SCAN+rVV10", "before_relaxation": {"source": "a calculated one from the Alexandria database", "space_group": "R-3m", "cell": {"a": 8.719, "c": 25.577}, "sites": [["Cs", "9d", 0.5, 0, 0.5], ["Ce", "9e", 0.5, 0, 0], ["Pa", "3a", 0, 0, 0], ["Se", "6c", 0, 0, 0.2706], ["Se", "18h", 0.1602, 0.8398, 0.0609]]}}, "notes_on_the_results": {"notes": ["Through its 6 Se, Ce shares edges with 4 Ce and 2 Pa. Through its 6 Se, Pa shares edges with 6 Ce. That count leaves out Cs.", "The relaxed crystal is itself among the listed phases, one from Alexandria.", "The magnetic order is undecided, since the lowest states are too close to rank with confidence.", "The band gap runs from the top of the valence bands at Γ in the minority spin to the bottom of the conduction bands at Γ in the other. The least direct gap within one spin lies at Γ. r²SCAN puts the filled 5f levels of protactinium too high and the empty ones too low, so the real gap may be much wider than r²SCAN's.", "Its bands and formation energy have no values with spin–orbit coupling, since the further runs for that didn't find the crystal's magnetic state again. In r²SCAN+rVV10 their gaps are 0.50 eV with it and 0.41 eV without it, on their own k-mesh."]}, "run_times": {"relaxation_and_ground_state": ["The learned potential PET-MAD, first guess at the structure, which DFT may not use (15 atoms): 10 s on 4 vCPUs (AMD EPYC).", "r²SCAN+rVV10 single point, 5 runs (15 atoms, spin-polarised): from 1.9 min (36 k-points, light settings) to 6.1 min (25 k-points) on 4 vCPUs (Intel Xeon), summing to 16 min.", "r²SCAN+rVV10 single point, 9 runs (spin-polarised): from 1.7 min (15 atoms, 4×4×4 k-mesh, light settings) to 24 min (30 atoms, 18 k-points, light settings) on 16 vCPUs, summing to 63 min.", "r²SCAN+rVV10 relaxation, 6 runs (spin-polarised): from 2.7 min (15 atoms, 128 k-points, 2 steps) to 11 min (30 atoms, 64 k-points, 2 steps) on 16 vCPUs, summing to 38 min.", "r²SCAN+rVV10 relaxation, 2 runs (30 atoms, spin-polarised): 48 min (36 k-points, 2 steps) and 2.3 h (64 k-points, 4 steps) on 32 vCPUs (Intel Xeon).", "r²SCAN+rVV10 single point (15 atoms, 25 k-points, light settings): 14 s on 4 vCPUs (Intel Xeon).", "r²SCAN+rVV10 relaxation, with its SCF unconverged (30 atoms, 64 k-points, spin-polarised): 33 min on 16 vCPUs (Intel Xeon).", "r²SCAN+rVV10 single point with band energies, 4 runs (15 atoms, spin-polarised): from 2.6 min (128 k-points, bands at 11 k-points) to 4.3 min (128 k-points, bands at 32 k-points) on 16 vCPUs (Intel Xeon), summing to 13 min.", "r²SCAN+rVV10+SOC single point with band energies, 2 runs (15 atoms, 25 k-points): 6.1 min (bands at 12 k-points) and 11 min (with a search for the band edges over many further k-points) on 16 vCPUs (Intel Xeon).", "Together these used 143 vCPU-hours."]}}